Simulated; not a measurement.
{"formula": "Rb3NaU3S8", "space_group": "R-3m", "property": "magnetic ordering temperature, exchange couplings and magnons", "method": {"name": "r²SCAN+rVV10 fit to collinear orders' energies, with a classical Monte Carlo", "program": "The DFT code and UppASD 6.0.2", "known_error": "Our tests had too few crystals with such spins to give its error."}, "notes": ["These values belong to the calculated collinear order, which may well not be the real one, and another order would have others.", "The couplings are from the energies of collinear orders, with the relaxed crystal held. 11 runs were made, in cells of up to 30 atoms. The k-meshes have 24 to 64 points.", "The Curie–Weiss temperature is much rougher than an ordering temperature, and can have the wrong sign where couplings compete.", "With the same couplings, quantum spins S would have mean-field and Curie–Weiss temperatures (S + 1)/S times as large as these classical ones.", "The remaining notes are on the crystal's structure and ground state.", "A partly filled 5f shell has several states in r²SCAN, and a calculation can end in one that is up to 0.1 eV per atom above the lowest, with another gap and another ranking of the magnetic orders.", "The ground state's moments on uranium are the spins alone, without the orbital moments that spin–orbit coupling brings. The real moments on uranium, and their order, may be quite different, or they may vanish.", "r²SCAN puts the filled 5f levels of uranium too high and the empty ones too low, so the real gap may be much wider than r²SCAN's.", "r²SCAN+rVV10 can choose the wrong magnetic order, or give one to a crystal that really has none."], "caution": "Some of these results are doubtful; see the notes after them.", "values": {"curie_temperature_K": null}, "structure": {"cell": {"a": 8.135, "c": 22.718}, "sites": [["Rb", "9d", 0.5, 0, 0.5], ["Na", "3a", 0, 0, 0], ["U", "9e", 0.5, 0, 0], ["S", "6c", 0, 0, 0.2682], ["S", "18h", 0.1558, 0.8442, 0.6034]], "relaxed_in": "r²SCAN+rVV10", "starting_structure": "a calculated one from the Alexandria database"}, "ground_state": {"method": "r²SCAN+rVV10", "program": "dft", "energy_above_hull_meV_per_atom": 27, "magnetic_order": "ferromagnetic", "kind_of_order_is_decided_in_this_method": false}, "notes_on_the_results": {"notes": ["Because of the f moments of U, none of the figures below is given as a value.", "They are fitted to E = −Σ J e·e over pairs of unit vectors, so a positive J favours parallel spins. There are 5 couplings, out to 8.1 Å, which take in those of longer bonds. Of the couplings, 2 are too small to tell from none, and taken as none. The fit misses the energies by 0.34 meV per spin, where those energies span 43 meV per spin. The spins are U 2.0 μB, by the orders' net moments. Spin–orbit coupling is left out, and the functional describes the f moments of U badly, so what follows may be far from the truth.", "The chief couplings in meV, each with the first atom's number of such neighbours: U–U +15.4 (4 at 4.07 Å), +0.43 (4 at 7.04 Å), +0.6 (4 at 8.13 Å).", "All of one atom's couplings add up to: U +65.5 meV.", "In the model this order is stable against every small turn, so no spiral, canting or other order lies lower.", "In a classical Monte Carlo (UppASD) it orders at 107 K, against 253 K in mean field. In one direction its order has next to no stiffness, since its layers or chains are hardly coupled or since couplings cancel, and a lone layer or chain of such spins never quite orders. So the Monte Carlo's figure is only an estimate: the temperature at which the order spreads across the finite sample that was simulated, or across one of its layers. Whether and where the real crystal orders would depend on its anisotropy and on quantum fluctuations, which are left out. The Curie–Weiss temperature is +253 K for these classical spins.", "Magnons, by UppASD's linear spin-wave theory without anisotropy: their band is 96 meV wide, and some spins twist almost freely, at least in one direction, so no stiffness is given for the long waves.", "The remaining notes are on the crystal's structure and ground state.", "The magnetic order is undecided, since the lowest states are too close to rank with confidence."]}, "run_times": {"this_property": ["r²SCAN+rVV10 single point, 11 runs (spin-polarised): from 11 s (15 atoms, 4×4×4 k-mesh) to 1.9 min (30 atoms, 24 k-points) on 16 vCPUs, summing to 8.4 min.", "UppASD, classical Heisenberg Monte Carlo temperature scan with the model's ground state and spin waves (3 spins and 18 couplings per cell, supercells of some thousands of spins): 43 s on 16 vCPUs (Intel Xeon).", "Together these used 2.4 vCPU-hours."]}}